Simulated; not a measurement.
{"formula": "BaSb2O6", "space_group": "Fddd", "property": "electric field gradients and quadrupole couplings", "method": {"name": "r²SCAN", "program": "dft", "known_error": "In our tests on 74 crystals, 83 quadrupole couplings of various elements lay typically 10% from the measured ones, and within 25% four times in five, though small ones can be far off."}, "notes": ["The gradients are for atoms at rest. Vzz is the tensor's principal value of largest size. A coupling is the size of eQVzz/h, for the isotope's tabulated quadrupole moment Q (Stone, IAEA, INDC(NDS)-0833, 2021). A site's number counts its element's sites in the structure's order.", "Spin–orbit coupling is left out, which can move the gradients at and beside Sb. In our tests it moved some heavy elements' by next to nothing, and Bi's in Bi₂Se₃ by over half.", "The remaining notes are on the crystal's structure and ground state.", "The gap in r²SCAN is typically 20 to 30% too narrow, by our tests."], "structure": {"origin_choice": 2, "cell": {"a": 7.673, "b": 7.904, "c": 18.361}, "sites": [["Ba", "8a", 0.125, 0.125, 0.125], ["Sb", "16g", 0.125, 0.125, 0.5399], ["O", "16e", 0.4635, 0.125, 0.125], ["O", "32h", 0.0871, 0.3761, 0.0252]], "relaxed_in": "r²SCAN", "starting_structure": "a guess, made by putting other elements into another crystal's structure, and relaxing or resizing it with learned potentials"}, "values": {"sites": {"Ba": {"Vzz_1e21_V_per_m2": -7.78, "asymmetry": 0.56, "isotope": "137Ba", "quadrupole_coupling_size_MHz": 44.4, "highest_NQR_line_MHz": 23.3}, "Sb": {"Vzz_1e21_V_per_m2": 6.37, "asymmetry": 0.76, "Vzz_axis": "at 66° to its shortest bond (to O)", "isotope": "121Sb", "quadrupole_coupling_size_MHz": 83.6, "highest_NQR_line_MHz": 23.0}, "O1": {"Vzz_1e21_V_per_m2": 8.89, "asymmetry": 0.7, "isotope": "17O", "quadrupole_coupling_size_MHz": 5.51, "highest_NQR_line_MHz": 1.53}, "O2": {"Vzz_1e21_V_per_m2": 9.93, "asymmetry": 0.79, "isotope": "17O", "quadrupole_coupling_size_MHz": 6.15, "highest_NQR_line_MHz": 1.68}}}, "ground_state": {"method": "r²SCAN", "program": "dft", "energy_above_hull_meV_per_atom": 51, "magnetic_order": "none"}, "notes_on_the_results": {"notes": ["By Löwdin's projections, Sb's p orbital along the axis of Vzz holds 0.58 electrons, and the two across it 0.59 each on average. These counts move charge from anions to cations, so they compare only between sites with like neighbours, and to about 0.03 electron. In our tests an imbalance of under 0.2 electron followed the gradient poorly.", "The remaining notes are on the crystal's structure and ground state.", "The crystal lies 51 meV per atom above another structure of this formula, a measured one (COD 2009658) in space group P-31m."]}, "run_times": {"this_property": ["r²SCAN single point with electric field gradients (18 atoms, 147 k-points): 30 s on 4 vCPUs (Intel Xeon).", "r²SCAN single point (18 atoms, 147 k-points): 48 s on 4 vCPUs (Intel Xeon).", "Together these used 5.2 vCPU-minutes."]}}